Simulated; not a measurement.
{"formula": "Na3ErTm2S6", "space_group": "C2/m", "property": "band gap", "method": {"name": "HSE06, without phonons or spin–orbit coupling", "program": "our DFT code", "known_error": "In our tests on six semiconductors with 4f electrons in the core, HSE06's gap was narrower than the measured one, mostly an edge of absorption, by 0.35 eV on average and by up to 0.6."}, "notes": ["HSE06's band edges were sought on its k-mesh, at points where the ground state's bands lie at or near their edges, and where its own levels pointed to a narrower gap. So a place that symmetry doesn't fix is usually taken from those bands, and is only rough.", "Real 4f levels can lie within the gap, and absorb light below it.", "Coordinates of k are in the reciprocal axes of the conventional cell.", "The remaining notes are on the crystal's structure and ground state.", "Er and Tm are calculated as trivalent, with their 4f electrons held in the core, so those moments and levels are left out. Their PAW files are pslibrary's, regenerated with an added f projector that was set by agreement with VASP.", "Tm's empty 4f level may really lie below the conduction band, and narrow the gap."], "structure": {"cell": {"a": 6.787, "b": 11.756, "c": 6.982, "beta": 108.91}, "sites": [["Na", "2a", 0, 0, 0], ["Na", "4g", 0, 0.3334, 0], ["Er", "2d", 0, 0.5, 0.5], ["Tm", "4h", 0, 0.1667, 0.5], ["S", "4i", 0.2407, 0, 0.7257], ["S", "8j", 0.2424, 0.3328, 0.7256]], "relaxed_in": "r²SCAN", "starting_structure": "a calculated one from the Alexandria database"}, "values": {"band_gap_eV": 3.27, "gap_type": "indirect", "valence_top_at": "Γ", "conduction_bottom_at": "zone-boundary point k = (0, 1, 0)", "least_direct_gap_eV": 3.69, "least_direct_gap_at": "near k = (0, 0.85, 0)"}, "ground_state": {"method": "r²SCAN", "program": "our DFT code", "energy_above_hull_meV_per_atom": 0, "band_gap_eV": 2.73, "magnetic_order_without_4f_moments": "none"}, "run_times": {"this_property": ["Our DFT code, HSE06 single point with band energies (12 atoms, 36 k-points, bands at 3 k-points): 88 s on 16 vCPUs (Intel Xeon)."]}}